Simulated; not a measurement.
{"formula": "Y2RhPt9", "space_group": "P4/mmm", "property": "electric field gradients and quadrupole couplings", "method": {"name": "r²SCAN", "program": "dft", "known_error": "In our tests on 74 crystals, none a known magnet or with a U, 83 quadrupole couplings lay typically 10% from the measured ones, but small ones can be far off, and in four salts with nearly degenerate d orbitals Fe's Mössbauer splittings were mostly 1.6 to 3 times too large."}, "notes": ["Spin–orbit coupling is left out, which can move the gradients at and beside Pt. In our tests it moved some heavy elements' by next to nothing, and Bi's in Bi₂Se₃ by over half.", "The gradients are those of the magnetic state, whose order, uneven filling of the orbitals or slight distortion can give a site a gradient or an asymmetry that the structure's symmetry forbids.", "The remaining notes are on the crystal's structure and ground state.", "The magnetic orders were compared without spin–orbit coupling, which is strong on Rh, and can change which is lowest.", "r²SCAN can give a metal moments that are too large, or that the real one lacks, and can choose the wrong order."], "caution": "Some of these results are doubtful; see the notes after them.", "values": {"sites": null}, "structure": {"cell": {"a": 4.033, "c": 12.185}, "sites": [["Y", "2g", 0, 0, 0.3299], ["Rh", "1a", 0, 0, 0], ["Pt", "1c", 0.5, 0.5, 0], ["Pt", "2e", 0, 0.5, 0.5], ["Pt", "2h", 0.5, 0.5, 0.3281], ["Pt", "4i", 0, 0.5, 0.1559]], "relaxed_in": "r²SCAN", "starting_structure": "a calculated one from the Alexandria database"}, "ground_state": {"method": "r²SCAN", "program": "dft", "energy_above_hull_meV_per_atom": 61, "magnetic_order": "ferromagnetic"}, "notes_on_the_results": {"notes": ["The gradients are for atoms at rest. Vzz is the tensor's principal value of largest size, in 10²¹ V/m², and η its asymmetry. A site's number counts its element's sites in the structure's order. None is given as a value, since a gradient at Pt didn't settle.", "The gradient at Pt1 didn't settle, since its Vzz of about +1.14 changes by 0.37 on a coarser mesh of k-points.", "At Pt2, Vzz = −14.6 at right angles to c and η = 0.51.", "At Pt3, Vzz = −18.0 along c and η = 0.", "At Pt4, Vzz = −5.51 at right angles to c and η = 0.05.", "By Löwdin's projections, Pt2's d orbitals hold 9.02 electrons, and dxy + dx²−y² − (dxz + dyz)/2 − dz² is +0.06, with z along the axis of Vzz; Pt3's d orbitals hold 9.02 electrons, and dxy + dx²−y² − (dxz + dyz)/2 − dz² is +0.06, with z along the axis of Vzz; Pt4's d orbitals hold 8.97 electrons, and dxy + dx²−y² − (dxz + dyz)/2 − dz² is +0.05, with z along the axis of Vzz. These counts move charge from anions to cations, so they compare only between sites with like neighbours, and to about 0.03 electron. A positive imbalance makes Vzz more positive, but uneven p orbitals, which aren't counted, often outweigh it.", "Vzz at other sites: Y −0.34, Rh +0.12. Vzz at Rh is unsure, since it changes much with the k-points.", "At another element's site that isn't called unsure, a coarser mesh of k-points may change the gradient by up to a quarter, or by 0.04 × 10²¹ V/m² where it is small."]}, "run_times": {"this_property": ["r²SCAN single point with electric field gradients, 2 runs (12 atoms, spin-polarised, 800 eV cutoff): 68 s (968 k-points) and 72 s (432 k-points) on 16 vCPUs (AMD EPYC).", "r²SCAN single point (12 atoms, 484 k-points, spin-polarised): 27 s on 16 vCPUs (AMD EPYC).", "Together these used 45 vCPU-minutes."]}}